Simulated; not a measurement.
{"formula": "CeRhIn5", "space_group": "P4/mmm", "property": "relaxed structure and ground state", "method": {"name": "HSEsol", "program": "dft", "in_general": "The crystal is relaxed with density functional theory in a plane-wave PAW code, using HSEsol, a hybrid of PBEsol with a quarter of exact exchange at short range, with spin. DFT starts from a learned potential's guess (PET-MAD or PET-OMat) where that lies near the starting structure, and from the starting structure too where the guess goes far. A few collinear magnetic orders are tried wherever a moment survives, and the relaxation keeps the starting symmetry unless such an order lowers it. All this is at 0 K, for perfectly ordered crystals, without zero-point energy, spin–orbit coupling, a Hubbard U or long-range dispersion forces. Here r²SCAN relaxes each crystal first and searches its magnetic orders. HSEsol then relaxes it again on a coarser k-mesh, and its energy is corrected to the usual mesh by the change that r²SCAN shows between the two. In HSE06, where we tested it, that leaves an error of about 2 meV per atom in an insulator, and up to 20 in a metal. Where both functionals give a crystal no moments and a gap of over 0.15 eV, and r²SCAN shows that the coarser mesh displaces its structure, that is corrected in the same way.", "caveats": ["Elemental Ce has several states of the f electrons in HSEsol, and we haven't checked that the lowest is found. So a formation energy is less sure than usual.", "HSEsol keeps HSE06's screening length, which HSE06's authors chose partly by its agreement with 13 solids' measured band gaps."]}, "notes": ["Ce's 4f electrons are in the valence. Functionals often place such levels poorly, and we haven't tested HSEsol on them.", "Elemental Ce has several states of the f electrons in HSEsol, and we haven't checked that the lowest is found. So a formation energy is less sure than usual."], "structure": {"cell": {"a": 4.622, "c": 7.495}, "sites": [["Ce", "1a", 0, 0, 0], ["Rh", "1b", 0, 0, 0.5], ["In", "1c", 0.5, 0.5, 0], ["In", "4i", 0, 0.5, 0.3047]], "relaxed_in": "HSEsol", "starting_structure": "a calculated one from the Materials Project", "before_relaxation": {"space_group": "P4/mmm", "cell": {"a": 4.696, "c": 7.536}, "sites": [["Ce", "1a", 0, 0, 0], ["Rh", "1b", 0, 0, 0.5], ["In", "1c", 0.5, 0.5, 0], ["In", "4i", 0, 0.5, 0.3048]]}}, "values": {"volume_Å3_per_atom": 22.87, "density_g_per_cm3": 8.48, "formation_energy_eV_per_atom": -0.658, "band_gap_eV": 0.0, "magnetic_order": "ferromagnetic", "net_spin_moment_μB_per_formula_unit": 0.96, "largest_atomic_spin_moment_μB": 0.97}, "notes_on_the_results": {"notes": ["Relaxed CeRhIn₅: space group P4/mmm, 7 atoms in the primitive cell, 22.87 Å³ per atom, 8.48 g/cm³", "Neighbours: Ce has 12 In (8 at 3.25 and 4 at 3.27 Å). Rh has 8 In at 2.74 Å [cube]. In1 has 8 In at 3.25 Å and 4 Ce at 3.27 Å [cuboctahedron]. In2 has 2 Rh at 2.74 Å, 7 In (1 at 2.93, 2 at 3.25 and 4 at 3.27 Å) and 2 Ce at 3.25 Å. The shortest Ce–Rh distance is 3.75 Å.", "Formation energy: −0.658 eV per atom, from fcc Ce (space group Fm-3m, ferromagnetic in the lowest state that our search found in HSEsol), fcc Rh (space group Fm-3m) and tetragonal In (space group I4/mmm).", "Magnetism: undecided, since HSEsol can't rank its best parallel and opposed orders. The results here are for the one that is ferromagnetic, with a net moment of 0.96 μB per formula unit (μ₀M = 0.070 T). The moments within atomic spheres, whose radii are about 0.4 of each atom's shortest bond and so grow with it, are Ce 0.97 μB. r²SCAN searched the magnetic orders from seven collinear starts, and its best with opposed spins was then relaxed in HSEsol too. In HSEsol that lies 103 meV per Ce above parallel spins, give or take 350 on these k-meshes, which is too little to rank them. In r²SCAN itself, the best order with opposed spins lies 11.6 meV per Ce below parallel spins.", "HSEsol began from r²SCAN's result, and ran on a coarser k-mesh. r²SCAN doesn't end in one state on that mesh and on the usual one, so it can't correct the energy for that mesh, which may leave it off by up to 50 meV per atom.", "r²SCAN had relaxed the crystal to 23.62 Å³ per atom.", "Band gap (HSEsol): none, so it is a metal."]}, "run_times": {"this_calculation": ["r²SCAN single point, 12 runs: from 24 s (7 atoms, 192 k-points, light settings) to 13 min (14 atoms, 128 k-points, spin-polarised, light settings) on 4 vCPUs, summing to 52 min.", "r²SCAN single point, 3 runs (14 atoms, spin-polarised): from 56 s (256 k-points) to 2.1 min (288 k-points) on 16 vCPUs, summing to 4.1 min.", "r²SCAN relaxation (7 atoms, 256 k-points, spin-polarised, 5 steps): 2.0 min on 16 vCPUs (AMD EPYC).", "HSEsol single point, 4 runs (spin-polarised): from 55 s (7 atoms, 64 k-points) to 8.3 min (14 atoms, 32 k-points) on 16 vCPUs, summing to 14 min.", "PBEsol+U single point, 4 runs (spin-polarised): from 10 s (7 atoms, 18 k-points) to 23 s (14 atoms, 9 k-points) on 4 vCPUs (Intel Xeon), summing to 60 s.", "PBEsol+U search for the lowest filling of the orbitals, 2 runs (spin-polarised, light settings): 15 s (7 atoms, 18 k-points) and 28 s (14 atoms, 9 k-points) on 4 vCPUs (Intel Xeon).", "HSEsol relaxation, 2 runs (spin-polarised, 5 steps): 4.1 min (7 atoms, 64 k-points) and 12 min (14 atoms, 32 k-points) on 16 vCPUs (AMD EPYC).", "Together these used 13 vCPU-hours."]}}